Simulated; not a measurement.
{"formula": "CsH2PO3", "space_group": "P2_1/c", "property": "refractive index and optical absorption", "method": {"name": "r²SCAN by independent particles, moved to HSE06's gap, without excitons, local fields, phonons or spin–orbit coupling", "program": "dft", "known_error": "In our tests on 54 crystals with direct gaps over 1.2 eV, it missed the refractive index measured below the gap by 3% on average, while Abbe numbers were about a quarter too high, and absorption near the edge was often only half the measured."}, "notes": ["The onsets share the error of HSE06's gap. In our tests on 19 crystals other than halides to which it gave over 6 eV, HSE06 missed the measured gap, mostly an edge of absorption, by 0.65 eV on average, and was usually too narrow.", "Coordinates of k are in the reciprocal axes of the conventional cell.", "The remaining notes are on the crystal's structure and ground state.", "The gap in r²SCAN is typically 20 to 30% too narrow, by our tests."], "values": {"refractive_index_at_long_wavelengths": 1.54, "electronic_permittivity": 2.37, "refractive_index_at_589_nm": 1.55, "refractive_index_at_589_nm_by_polarisation": {"along b": 1.53, "at 15° from a": 1.55, "at 30° from c": 1.57}, "birefringence_at_long_wavelengths": 0.04, "birefringence_at_589_nm": 0.041, "abbe_number": 68, "onset_of_direct_absorption_at_1_per_μm_eV": 7.94, "onset_above_band_gap_eV": 0.03, "onset_of_direct_absorption_at_10_per_μm_eV": 8.19, "direct_absorption_at_589_nm_per_μm": 0, "efficiency_of_an_ideal_solar_cell_0.5_μm_thick_by_direct_absorption_percent": 0.0}, "structure": {"cell": {"a": 7.912, "b": 8.973, "c": 13.203, "beta": 104.82}, "sites": [["Cs", "4e", 0.0594, 0.0176, 0.2307], ["Cs", "4e", 0.401, 0.2468, 0.4878], ["H", "4e", 0.1918, 0.5938, 0.0219], ["H", "4e", 0.2305, 0.148, 0.6839], ["H", "4e", 0.2659, 0.6033, 0.5562], ["H", "4e", 0.3703, 0.6272, 0.2473], ["P", "4e", 0.0718, 0.7131, 0.0067], ["P", "4e", 0.4659, 0.0065, 0.7515], ["O", "4e", 0.0048, 0.7297, 0.1023], ["O", "4e", 0.0587, 0.1905, 0.5973], ["O", "4e", 0.1874, 0.6469, 0.491], ["O", "4e", 0.323, 0.1325, 0.7506], ["O", "4e", 0.4078, 0.5143, 0.6416], ["O", "4e", 0.4623, 0.5148, 0.8428]], "relaxed_in": "r²SCAN", "starting_structure": "a measured one from the Crystallography Open Database"}, "ground_state": {"method": "r²SCAN", "program": "dft", "energy_above_hull_meV_per_atom": 8, "magnetic_order": "none"}, "notes_on_the_results": {"notes": ["Every transition is moved up by 1.01 eV, which makes the least direct gap 7.90 eV, as in HSE06. That is also its band gap.", "The transition across r²SCAN's least direct gap, at a point near k = (0.33, 0, −0.33), is weak: its Kane energy 2|p|²/m is 0.03 eV, as a mean over polarisations. That is summed over the 2 transitions within about 0.03 eV of the lowest. The first transition at that point whose mean Kane energy is 1 eV or more lies 0.46 eV higher.", "The polarisations' onsets lie close together: their spread, from where one reaches 1 per μm to where all do, is 0.04 eV.", "Up to 15 eV, the mean ε₂, smoothed by 0.1 eV, has peaks of 2.1 at 9.5 eV and 3.1 at 14.3 eV."]}, "run_times": {"this_property": ["HSE06 single point with band energies (56 atoms, 12 k-points, bands at 8 k-points): 42 s on 32 vCPUs (AMD EPYC).", "r²SCAN single point with independent-particle optics (56 atoms, 24 k-points, 12-point k-mesh for the optics, 347 bands, k·p interpolation between the k-points): 69 s on 16 vCPUs (AMD EPYC).", "r²SCAN single point with independent-particle optics (56 atoms, 24 k-points, 1 k-point for the optics, 135 empty bands): 40 s on 16 vCPUs (AMD EPYC).", "Together these used 51 vCPU-minutes."]}}